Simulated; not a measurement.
{"formula": "FeSb4O12", "space_group": "P1", "property": "band gap", "method": {"name": "HSE06, without phonons or spin–orbit coupling, but for the values that name the coupling", "program": "dft", "known_error": "In our tests on 44 magnetic insulators of 3d metals, HSE06 missed the measured gap, mostly an edge of absorption, by 0.7 eV on average, and was usually too wide."}, "notes": ["That is with the moments along c, and is only an estimate, since a magnet's band edges may be other states in the two methods.", "The remaining notes are on the crystal's structure and ground state.", "r²SCAN+U can choose the wrong magnetic order, or give one to a crystal that really has none."], "values": {"band_gap_eV": 2.14, "gap_type": null, "least_direct_gap_eV": null, "band_gap_with_spin_orbit_eV": 2.14, "sizes_of_the_largest_moments_within_atomic_spheres_μB": {"Fe": 3.97, "O": 0.81}}, "structure": {"cell": {"a": 5.125, "b": 5.425, "c": 7.436, "alpha": 85.14, "beta": 89.83, "gamma": 88.48}, "sites": [["Fe", "1a", 0.0037, 0.004, 0.0031], ["Sb", "1a", 0.0041, 0.5937, 0.7847], ["Sb", "1a", 0.4927, 0.1238, 0.2956], ["Sb", "1a", 0.5003, 0.1108, 0.7778], ["Sb", "1a", 0.971, 0.5799, 0.3016], ["O", "1a", 0.1048, 0.6335, 0.0491], ["O", "1a", 0.1777, 0.9247, 0.7584], ["O", "1a", 0.1577, 0.2688, 0.3536], ["O", "1a", 0.3061, 0.782, 0.357], ["O", "1a", 0.3251, 0.4282, 0.7287], ["O", "1a", 0.3586, 0.111, 0.041], ["O", "1a", 0.627, 0.0991, 0.5374], ["O", "1a", 0.6531, 0.4361, 0.2262], ["O", "1a", 0.7174, 0.8194, 0.8676], ["O", "1a", 0.806, 0.9233, 0.2258], ["O", "1a", 0.8168, 0.2863, 0.8692], ["O", "1a", 0.8632, 0.6153, 0.5452]], "relaxed_in": "r²SCAN+U (U = 2.5 eV on Fe)", "starting_structure": "a calculated one from the Alexandria database"}, "ground_state": {"method": "r²SCAN+U", "program": "dft", "energy_above_hull_meV_per_atom": 114, "band_gap_eV": 0.73, "band_gap_with_spin_orbit_eV": 0.73, "magnetic_order": "antiferromagnetic"}, "notes_on_the_results": {"notes": ["Whether the gap is direct is left open, since the calculated cell, of 34 atoms, is nearly 4 copies of a smaller one, whose bands it folds together.", "Spin–orbit coupling doesn't change the gap in r²SCAN+U on this structure, and so is taken not to change HSE06's."]}, "run_times": {"this_property": ["HSE06 single point with band energies (34 atoms, 16 k-points, bands at 1 k-point, spin-polarised): 2.5 min on 16 vCPUs (AMD EPYC)."]}}